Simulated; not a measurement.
{"formula": "BaSr3S4", "space_group": "Cmmm", "property": "spin–orbit splittings at the band edges", "method": {"name": "r²SCAN with spin–orbit coupling", "program": "dft", "known_error": "In our tests on 11 semiconductors with no atom heavier than tellurium, r²SCAN's split-off energies were typically 5% under the measured ones (in Carrier and Wei, arXiv:cond-mat/0403409), while its gaps are usually too narrow, and its spin splittings have had only one test against measurement (Sakano et al., arXiv:1205.3005)."}, "notes": ["The bands, and so the gap, were made self-consistent with spin–orbit coupling, with no atom moved.", "The crystal has an inversion, which with time reversal keeps every level twofold, so no band's spins are split.", "Coordinates of k are in the reciprocal axes of the conventional cell.", "The remaining notes are on the crystal's structure and ground state.", "The gap in r²SCAN+rVV10 is typically 20 to 30% too narrow, by our tests."], "values": {"r²SCAN_gap_without_the_coupling_eV": 2.74, "r²SCAN_gap_with_the_coupling_eV": 2.71, "valence_top_at": "Γ", "conduction_bottom_at": "zone-boundary point k = (0, 1, 0.5)", "valence_split_off_energy_eV": 0.12, "valence_spin_splitting_meV": 0, "valence_spin_splitting_coefficient_α_eV_Å": 0, "conduction_spin_splitting_meV": 0, "conduction_spin_splitting_coefficient_α_eV_Å": 0}, "structure": {"cell": {"a": 8.655, "b": 12.23, "c": 4.321}, "sites": [["Ba", "2a", 0, 0, 0], ["Sr", "2b", 0.5, 0, 0], ["Sr", "4f", 0.25, 0.25, 0.5], ["S", "4h", 0.2598, 0, 0.5], ["S", "4i", 0, 0.2547, 0]], "relaxed_in": "r²SCAN+rVV10", "starting_structure": "a calculated one from the Alexandria database"}, "ground_state": {"method": "r²SCAN+rVV10", "program": "dft", "energy_above_hull_meV_per_atom": 16, "magnetic_order": "none"}, "notes_on_the_results": {"notes": ["Without the coupling, the valence edge at Γ has three levels within 15 meV. With it, the second pair of levels there lies 13 meV lower than the first, and the third 127 meV lower. That fits one threefold level which the crystal field has split, with a split-off energy of 120 meV, though the levels' orbitals weren't examined.", "Without the coupling, the conduction edge isn't a threefold level that lies clear of the other bands, so it gets no split-off energy."]}, "run_times": {"this_property": ["r²SCAN single point, 2 runs (8 atoms): 7 s (54 k-points) and 9 s (180 k-points) on 4 vCPUs (AMD EPYC).", "r²SCAN single point with band energies, 2 runs (8 atoms, 54 k-points): 8 s (bands at 21 k-points) and 13 s (bands at 72 k-points) on 4 vCPUs (AMD EPYC).", "r²SCAN+SOC single point with band energies (8 atoms, 54 k-points, with a search for the band edges over many further k-points): 9 s on 16 vCPUs (AMD EPYC).", "Together these used 4.9 vCPU-minutes."]}}